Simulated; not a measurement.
{"formula": "C24H16Br4Cu2FeN8", "space_group": "P-1", "property": "Mössbauer parameters", "of": {"nucleus": "57Fe"}, "method": {"name": "r²SCAN+rVV10", "program": "dft", "known_error": "In our tests its isomer shifts missed 37 measured ones by 0.07 mm/s on average, and its splittings were typically a quarter off, but far more in FeSi, FeP and FeSe and where d orbitals are nearly degenerate."}, "notes": ["The parameters are for atoms at rest. Velocities are for the γ ray of 14.41 keV. The splitting has the sign of eQVzz, for the excited level's tabulated quadrupole moment Q of +160 mb (Stone, IAEA, INDC(NDS)-0833, 2021).", "The isomer shift is against α-iron, at room temperature, from the density at the nucleus by a straight line that is fitted to the measured shifts of 37 sites.", "The remaining notes are on the crystal's structure and ground state.", "r²SCAN+rVV10 puts Cu's and Ag's filled d levels too high, so such a compound's gap is typically 0.6 to 1.1 eV too narrow, and can close."], "caution": "The crystal's structure or ground state is in some doubt; see the notes after the results.", "structure": {"cell": {"a": 7.65, "b": 8.305, "c": 10.06, "alpha": 88.36, "beta": 90.59, "gamma": 89.23}, "sites": [["Cu", "2i", 0.506, 0.7118, 0.8185], ["Fe", "1a", 0, 0, 0], ["C", "2i", 0.0097, 0.4497, 0.7908], ["C", "2i", 0.0129, 0.674, 0.1161], ["C", "2i", 0.0558, 0.1331, 0.7315], ["C", "2i", 0.0624, 0.4133, 0.6636], ["C", "2i", 0.0834, 0.2523, 0.6348], ["C", "2i", 0.2979, 0.8102, 0.8727], ["C", "2i", 0.2814, 0.1857, 0.1477], ["C", "2i", 0.4133, 0.7259, 0.3775], ["C", "2i", 0.42, 0.5659, 0.3428], ["C", "2i", 0.458, 0.3634, 0.8585], ["C", "2i", 0.4674, 0.8462, 0.2897], ["C", "2i", 0.4683, 0.2009, 0.8319], ["N", "2i", 0.0118, 0.1699, 0.8561], ["N", "2i", 0.1835, 0.8831, 0.9193], ["N", "2i", 0.1674, 0.1152, 0.0991], ["N", "2i", 0.4854, 0.5212, 0.2261], ["H", "2i", 0.0131, 0.426, 0.183], ["H", "2i", 0.052, 0.6507, 0.0156], ["H", "2i", 0.0722, 0.0068, 0.7112], ["H", "2i", 0.0874, 0.508, 0.5904], ["H", "2i", 0.3727, 0.4711, 0.4087], ["H", "2i", 0.4012, 0.4039, 0.9504], ["H", "2i", 0.4235, 0.1125, 0.9045], ["H", "2i", 0.4607, 0.9721, 0.3146], ["Br", "2i", 0.1559, 0.1959, 0.4623], ["Br", "2i", 0.3349, 0.7746, 0.5504]], "relaxed_in": "r²SCAN+rVV10", "starting_structure": "a measured one from the Crystallography Open Database"}, "values": {"sites": {"Fe": {"isomer_shift_mm_per_s": 0.28, "quadrupole_splitting_mm_per_s": 0.68, "Vzz_1e21_V_per_m2": 3.91, "asymmetry": 0.54, "Vzz_axis": "towards a neighbouring N"}}}, "ground_state": {"method": "r²SCAN+rVV10", "program": "dft", "energy_above_hull_meV_per_atom": 339, "magnetic_order": "none"}, "notes_on_the_results": {"notes": ["By Löwdin's projections, Fe's d orbitals hold 6.59 electrons, and dxy + dx²−y² − (dxz + dyz)/2 − dz² is +0.02, with z along the axis of Vzz. These counts move charge from anions to cations, so they compare only between sites with like neighbours, and to about 0.03 electron. A positive imbalance makes Vzz more positive, but uneven p orbitals, which aren't counted, often outweigh it.", "The remaining notes are on the crystal's structure and ground state.", "Its volume ends 11% smaller and its cell's a ends 7% shorter than in the measured structure from which it began. The calculation leaves out thermal and zero-point expansion.", "An atom of Fe has a shortest bond of 1.90 Å, against 2.16 in the starting structure. So it may have ended in a lower spin state than the real crystal's, and then the structure, moments and gap aren't the real one's."]}, "run_times": {"this_property": ["r²SCAN+rVV10 single point with electric field gradients (55 atoms, 64 k-points): 41 s on 16 vCPUs (AMD EPYC).", "r²SCAN+rVV10 single point (55 atoms, 64 k-points): 61 s on 16 vCPUs (AMD EPYC).", "Together these used 27 vCPU-minutes."]}}